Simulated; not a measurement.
{"film": "amorphous Ga–Zn oxide (Ga:Zn = 1:5)", "defect": "one added H", "method": "Plane-wave PAW DFT in VASP 6.6.1, with the potentials In_d, Ga_d_GW, Zn, O and H, at 450 eV, in a periodic amorphous cell of about 72 metal atoms, made self-consistent at the one k-point (¼, ¼, ¼). Each run begins with a rough one in PBEsol, which in a charged cell gives a BRMIX warning, as it starts from neutral atoms. Every run is a single point at a structure that r²SCAN relaxed in our DFT code, in a cell that a learned potential had quenched. A defect's structure is a minimum from a search about one site. It needn't be the lowest there, nor its charge the stable one. The cell has one defect for about 100 O, and a uniform background cancels any charge. Its O are matched to the perfect film's by the least movement, which also names any vacant site, and a distance from the defect is from the nearest of that site and its H. The O K edge is the absorption of X-rays by one O's 1s electron, in the dipole approximation, as the mean of three polarisations. The cell is made self-consistent, without spin, with a whole 1s electron or half of one taken from that O and from the cell, in the meta-GGA r²SCAN or LAK. With that density held, the empty levels are found at four special k-points. A line's energy is its level, plus the cost in total energy of the whole hole in the same functional, plus one constant for each method, which puts crystalline ZnO's highest peak at 537.6 eV, the median of seven published spectra, which span 1.1 eV. Lines are Gaussians, 1 eV wide at half height, and there are no vibrations or excitations of a second electron. Everything is for 528 to 548 eV. The edge is where the cross-section first reaches 0.25 Mb, the mean energy is weighted by it, and a peak is a maximum that stands out by 3% of the highest. An initial-state shift is the depth of r²SCAN's 1s level with no hole, less the mean in the perfect cell. For that, the levels of the half of the atoms that lie furthest from the defect are aligned with the perfect cell's. The O is the hydroxyl's, or at a vacancy the one within 4 Å whose level the vacancy changes most, up or down. It's compared with the O at the same site of the perfect film. A film's spectrum would be the mean over all its O. The initial-state shifts aren't corrected for the charged defect's periodic images or background. In, Ga and Zn count as bonded to O within 2.65, 2.35 and 2.5 Å, and to H within 2.45, 2.2 and 2.25, and H to O within 1.3.", "film's_making": "The film is modelled by 7 cubic, periodic and stoichiometric cells of 150 atoms, with no surface and no hydrogen of their own. A learned potential cooled each from a melt, at 30 K/ps from 1,900 to 700 K, at no pressure. Most compositions were cooled more slowly, but those like this one then tend to crystallise. 1 more of this film's cells was dropped for beginning to crystallise. r²SCAN relaxed the cells to zero pressure, though a cube keeps a shear stress of about 1 GPa, and aged them: it put a vacancy (neutral, and +2) or a proton at each O, or a hydride beside each metal atom, relaxed, undid that and relaxed again, and kept any form that was over 0.04 eV lower with no O–O or metal–metal bond. A wider search can still find lower ones. A sputtered or ALD film isn't made so, and its structure may differ.", "known_errors": "At three sites in r²SCAN with a whole hole, a 3×3×3 mesh in place of the four k-points changed the cross-section by 1% on average, and moved the edge and peaks by at most 0.1 eV, though a faint peak can come or go. No larger cell was tried, and no second code has repeated a spectrum.", "lab_check": "Six measured peaks of crystalline β-Ga₂O₃, In₂O₃ and Mg(OH)₂ were compared with our nearest ones. On the scale that we had fixed beforehand, from the highest peaks of ZnO and MgO, r²SCAN's with a whole hole were 1.0 eV off on average, or 30% of the peaks' spacing, which misses our bar of 15%. That matched different peaks of MgO, so after seeing the spectra we set the scale here on ZnO alone. On it the miss is 0.5 eV (15%) with a whole hole in either functional, which is no fresh test. Half a hole does as well on the oxides, but gives no separate first peak in the hydroxide. The heights weren't checked, and we found no measured spectrum of a film like these or of a defect.", "series": "O K edges: added H atoms in amorphous Ga–Zn oxide (Ga:Zn = 1:5)", "cell": {"name": "cell 1, site 130", "atoms_with_no_defect": "Ga12 Zn60 O78", "side_Å": 12.43, "film's_density_g/cm³": 5.27}, "charge": "+1", "hydrogen_is": "a hydroxyl", "atoms_within_4_Å_of_the_defect_or_described_below,_by_their_numbers_in_this_cell,_xyz_in_Å": "H 150: 0.00 0.00 0.00; O 116: -0.29 0.21 -0.90; O 81: 1.13 -0.04 2.30; Zn 71: -0.18 2.12 -1.50; Zn 31: -2.33 0.05 -1.28; Zn 36: 0.87 -0.53 -2.59; Zn 59: -0.65 -0.61 2.82; Zn 23: 0.47 -2.86 0.71; O 97: -0.94 -2.21 1.81; O 114: 2.24 -2.13 0.70; O 134: 0.59 1.38 -3.09; O 72: -2.62 -1.79 -1.39; O 130: -3.42 0.83 0.09; O 146: 0.82 3.49 -0.22; Ga 1: 2.59 -1.18 2.21; O 141: 0.16 -3.41 -1.24; O 142: 2.54 -1.48 -2.51; Zn 19: 1.55 1.63 3.17; Zn 65: -1.34 -2.76 -2.39; O 91: -1.78 3.30 -1.13; O 136: -2.50 0.18 3.08; O 137: -1.73 3.21 1.59", "about_this_form": ["The film doesn't go back once this defect is undone, so its changes include a lasting rearrangement."], "O": "atom 116", "is": "a hydroxyl's O", "neighbours_(and_how_many_O_each_metal_has)": "Zn at 2.01 Å (4 O), Zn at 2.09 Å (4 O), Zn at 2.18 Å (4 O); H at 0.969 Å", "from_the_defect_Å": 0.97, "in_the_perfect_film": "Zn at 2.00 Å (4 O), Zn at 2.01 Å (4 O), Zn at 2.03 Å (4 O), Zn at 2.07 Å (4 O)", "moved_from_there_Å": 0.33, "initial-state_shift_in_r²SCAN_eV": 0.93, "of_which_the_change_from_the_perfect_film_eV": 0.97, "absorption_in_the_perfect_film": {"cross-section_in_Mb_at_every_0.5_eV_from_528_eV": {"r²SCAN, whole hole": "0.00 0.00 0.00 0.00 0.00 0.02 0.09 0.21 0.36 0.52 0.74 1.00 1.24 1.22 1.01 0.86 0.70 0.66 0.70 0.72 0.65 0.56 0.53 0.49 0.46 0.43 0.36 0.32 0.29 0.29 0.34 0.38 0.42 0.45 0.45 0.45 0.45 0.45 0.46 0.46 0.45", "r²SCAN, half a hole": "0.00 0.00 0.00 0.00 0.01 0.05 0.14 0.25 0.35 0.45 0.60 0.88 1.20 1.33 1.27 1.04 0.89 0.90 0.95 0.95 0.83 0.72 0.65 0.63 0.62 0.53 0.45 0.39 0.35 0.37 0.41 0.46 0.51 0.51 0.51 0.51 0.51 0.52 0.52 0.51 0.51", "LAK, whole hole": "0.00 0.00 0.00 0.00 0.01 0.04 0.13 0.25 0.39 0.58 0.81 1.04 1.20 1.10 0.93 0.80 0.67 0.65 0.69 0.69 0.60 0.52 0.50 0.46 0.44 0.41 0.34 0.31 0.28 0.28 0.32 0.37 0.42 0.45 0.45 0.45 0.44 0.44 0.46 0.45 0.44"}, "peaks_in_eV_(and_Mb)": {"r²SCAN, whole hole": "534.2 (1.28), 537.4 (0.72)", "r²SCAN, half a hole": "534.5 (1.33), 537.3 (0.97)", "LAK, whole hole": "534.0 (1.20), 537.3 (0.69)"}, "edge_eV": {"r²SCAN, whole hole": 531.63, "r²SCAN, half a hole": 531.51, "LAK, whole hole": 531.5}, "mean_energy_eV": {"r²SCAN, whole hole": 538.48, "r²SCAN, half a hole": 538.65, "LAK, whole hole": 538.41}}, "absorption_with_the_defect": {"cross-section_in_Mb_at_every_0.5_eV_from_528_eV": {"r²SCAN, whole hole": "0.00 0.00 0.00 0.00 0.00 0.00 0.00 0.00 0.01 0.04 0.11 0.24 0.44 0.77 1.12 1.31 1.42 1.35 1.23 1.16 1.05 0.90 0.68 0.53 0.47 0.47 0.46 0.41 0.38 0.36 0.35 0.36 0.39 0.43 0.43 0.39 0.38 0.41 0.45 0.50 0.53", "r²SCAN, half a hole": "0.00 0.00 0.00 0.00 0.00 0.00 0.00 0.00 0.01 0.04 0.09 0.17 0.27 0.43 0.62 0.86 1.09 1.19 1.18 1.17 1.34 1.43 1.18 0.89 0.74 0.67 0.61 0.57 0.51 0.46 0.45 0.45 0.49 0.53 0.49 0.44 0.43 0.46 0.50 0.53 0.57", "LAK, whole hole": "0.00 0.00 0.00 0.00 0.00 0.00 0.00 0.00 0.01 0.07 0.18 0.31 0.51 0.87 1.18 1.29 1.37 1.32 1.20 1.07 0.94 0.81 0.63 0.50 0.44 0.43 0.43 0.39 0.36 0.34 0.33 0.35 0.38 0.42 0.43 0.38 0.38 0.41 0.46 0.52 0.53"}, "peaks_in_eV_(and_Mb)": {"r²SCAN, whole hole": "536.0 (1.42), 544.7 (0.44)", "r²SCAN, half a hole": "538.4 (1.44), 544.5 (0.53)", "LAK, whole hole": "536.1 (1.37), 544.8 (0.43)"}, "edge_eV": {"r²SCAN, whole hole": 533.52, "r²SCAN, half a hole": 533.92, "LAK, whole hole": 533.3}, "mean_energy_eV": {"r²SCAN, whole hole": 539.21, "r²SCAN, half a hole": 539.85, "LAK, whole hole": 539.12}}, "change_from_the_perfect_film_eV": {"edge": {"r²SCAN, whole hole": 1.89, "r²SCAN, half a hole": 2.4, "LAK, whole hole": 1.8}, "mean energy": {"r²SCAN, whole hole": 0.73, "r²SCAN, half a hole": 1.2, "LAK, whole hole": 0.71}}, "run_times": ["r²SCAN ground state, with core levels and field gradients, in VASP, 2 runs (150 to 151 atoms): 291 to 473 s each on 16 vCPUs (AMD EPYC, Intel Xeon).", "r²SCAN single point with a core hole, and its absorption at that density, in VASP, 2 runs (150 to 151 atoms): 1,574 to 1,745 s each on 16 vCPUs (AMD EPYC).", "r²SCAN single point with half a core hole, and its absorption at that density, in VASP, 2 runs (150 to 151 atoms): 1,488 to 2,001 s each on 16 vCPUs (AMD EPYC, Intel Xeon).", "LAK single point with a core hole, and its absorption at that density, in VASP, 2 runs (150 to 151 atoms): 1,415 to 1,842 s each on 16 vCPUs (AMD EPYC).", "LAK ground state, with core levels and field gradients, in VASP, 2 runs (150 to 151 atoms): 472 to 676 s each on 16 vCPUs (AMD EPYC)."]}